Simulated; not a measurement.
{"formula": "HoRh2", "space_group": "Fd-3m", "property": "relaxed structure and ground state", "method": {"name": "PBE+D3", "program": "our DFT code", "in_general": "The crystal is relaxed with density functional theory in our DFT code, a plane-wave PAW code, using PBE+D3, with spin. That is PBE, a GGA functional, with the D3(BJ) correction for dispersion forces. DFT starts from a learned potential's guess (PET-MAD or PET-OMat) where that lies near the starting structure, and from the starting structure too where the guess goes far. A few collinear magnetic orders are tried wherever a moment survives, and the relaxation keeps the starting symmetry unless such an order lowers it. All this is at 0 K, for perfectly ordered crystals, without zero-point energy, spin–orbit coupling or a Hubbard U.", "caveats": ["Holding 4f in the core can leave false steps in formation energy against La and Lu, which keep it in the valence. We haven't measured them in PBE+D3. A frozen 4f shell overstates the lanthanides' contraction. In our r²SCAN tests against measured cells, insulators' volumes were typically 2% too large with Pr or Nd and 1 to 2% too small with Dy to Tm, against 0.5% too large with Y, La or Lu.", "Our PAW files hold the 4f electrons of Ho in the core, as those of a trivalent ion, so its 4f moments and levels are left out unless a method treats that shell by name."]}, "notes": ["Ho is calculated as trivalent, with its 4f electrons held in the core, so their moment and levels are left out. Its PAW file is pslibrary's, regenerated by Quantum ESPRESSO 7.5's atomic code with an added f projector that was set by agreement with VASP.", "Holding 4f in the core can leave false steps in formation energy against La and Lu, which keep it in the valence. We haven't measured them in PBE+D3. A frozen 4f shell overstates the lanthanides' contraction. In our r²SCAN tests against measured cells, insulators' volumes were typically 2% too large with Pr or Nd and 1 to 2% too small with Dy to Tm, against 0.5% too large with Y, La or Lu."], "structure": {"origin_choice": 2, "cell": {"a": 7.44}, "sites": [["Ho", "8a", 0.125, 0.125, 0.125], ["Rh", "16d", 0.5, 0.5, 0.5]], "relaxed_in": "PBE+D3", "starting_structure": "a measured one from the Crystallography Open Database", "before_relaxation": {"space_group": "Fd-3m", "origin_choice": 2, "cell": {"a": 7.425}, "sites": [["Ho", "8a", 0.125, 0.125, 0.125], ["Rh", "16d", 0.5, 0.5, 0.5]]}}, "values": {"volume_Å3_per_atom": 17.16, "density_g_per_cm3": 11.96, "formation_energy_eV_per_atom": -0.749, "band_gap_eV": 0.0, "magnetic_order_without_4f_moments": "none"}, "measured": ["Measured at an unlisted temperature: a = 7.425 Å (Loebich and Raub, Journal of the Less-Common Metals 46, 1, 1976; COD 1522391). The relaxed volume is 0.6% larger."], "notes_on_the_results": {"notes": ["Relaxed HoRh₂: space group Fd-3m, 6 atoms in the primitive cell, 17.16 Å³ per atom, 11.96 g/cm³", "Neighbours: Ho has 12 Rh at 3.08 Å and 4 Ho at 3.22 Å. Rh has 6 Rh at 2.63 Å and 6 Ho at 3.08 Å [icosahedron].", "Formation energy: −0.749 eV per atom, from hcp Ho (space group P6_3/mmc) and fcc Rh (space group Fm-3m).", "Magnetism: no moments. No lower state came from starting with parallel spins. Ho's 4f moment is left out, since its 4f electrons are held in the core.", "Band gap (PBE+D3): none, so it is a metal. The density of states at the Fermi level, averaged over about 0.1 eV, is 0.50 per eV per atom."]}, "run_times": {"this_calculation": ["Our DFT code, PBE+D3 single point, 5 runs (6 atoms): from 2 s (7×7×7 k-mesh, light settings) to 8 s (1,024 k-points) on 4 vCPUs (Intel Xeon), summing to 26 s.", "Our DFT code, PBE+D3 relaxation (6 atoms, 7×7×7 k-mesh, 5 steps): 13 s on 4 vCPUs (Intel Xeon).", "Our DFT code, PBE+D3 single point with band energies (6 atoms, 432 k-points, bands at 83 k-points): 9 s on 4 vCPUs (Intel Xeon).", "s-dftd3, D3 dispersion energies at several volumes (6 atoms): 1 s on 4 vCPUs (Intel Xeon).", "Together these used 3.3 vCPU-minutes."]}}